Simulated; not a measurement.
{"material": "NiGe on F-terminated diamond(001)", "family": "contacts to diamond", "design": {"semiconductor": "diamond", "face": "(001)", "contact": "NiGe", "termination": "F"}, "name": "NiGe on F-terminated diamond(001)", "semiconductor": "diamond", "semiconductor_face": "(001)", "contact": "NiGe", "contact_structure": "MnP type", "contact_space_group": "Pnma", "spin": "none, so any magnetic order is left out", "terminating_element": "F", "segregated_element": null, "method": "Periodic cells of alternating semiconductor and contact, each with two interfaces and its own orientation of the contact, which takes the strain. The learned potential PET-MAD chose each cell's endings and arrangement. Our DFT code then relaxed all but the semiconductor's middle in r²SCAN (PAW, 480 eV). A barrier joins r²SCAN's Fermi level to the bulk's HSE06 band edges through the electrostatic potential in that middle, with spin–orbit coupling in the valence edge. It and the interface energy are means of the cell's two interfaces. The interface energy is against the bulk semiconductor and the strained contact, whose strain energy is the learned potential's, at the chemical potentials given, which are in the middle of any range that is left free, and against the pure element for any added atoms. That with no reservoir has each cell at the potentials that favour it least, of those that the two crystals allow. A relaxation has settled once its forces are under 0.12 eV/Å and the next step promises under 0.03 eV, or once they are under 0.35 eV/Å and two steps have gained under 0.03 eV.", "check_against_measurements": {"summary": "This method failed its comparison with measurements on such contacts. Against published hole barriers of 38 contacts on bare or terminated diamond, it was 0.62 eV off (root mean square), and 0.31 eV too high on average. The difference between two contacts or terminations was 0.66 eV off, which ties with the 0.67 eV of predicting none. Compounds and interface energies are unchecked. That comparison came before terminated faces were made to keep their order, and a rerun of most of those cases was no better. The calculated gap is 5.30 eV, against a measured 5.47 (as quoted by Baumann and Nemanich, Journal of Applied Physics 83, 2072, 1998). So these values are this method's, and aren't known to be a real contact's.", "properties": {}}, "notes": ["with one cell, the barrier is that of the arrangement found, and another search could give a different one", "the interface energy includes the added atoms' binding, against their own gas or crystal, so it can be negative", "every interface is clean and at 0 K; the search lets the outer 3 to 4 Å of each crystal mix, which for a reactive metal can take up most or all of the contact, as that may be only 11 Å thick", "the search is short and can miss the lowest arrangement, and the barriers have no image lowering or band bending", "the k-mesh is shifted to leave out the zone's centre, so states at a band's very edge aren't sampled; a negative barrier means that the Fermi level lies in the band, and its size is rough", "VASP supplied the band edges' small steps from the k-mesh to the true extrema, and the spin–orbit shift", "each face has one terminating atom for each of its outer atoms, and the search favoured arrangements that keep that layer on it under the contact"], "electron_barrier_eV": 1.67, "hole_barrier_eV": 3.63, "hse06_band_gap_eV": 5.3, "interface_energy_J_per_m2": -2.61, "interface_energy_with_no_reservoir_J_per_m2": -2.61, "values_are": "means over the cells", "cells_without_a_result": 0, "barrier_standard_error_eV": 0.23, "barrier_standard_error_is": "from the 0.23 eV by which such a contact's cells usually scatter", "chemical_potentials_against_the_elements_eV": {"C": 0.0, "Ni": -0.26, "Ge": -0.26}, "cells": [{"contact_face": "(001)", "contact_strains_percent": [-2.7, -5.2], "area_angstrom2": 50.7, "formula": "C152F16Ge24Ni24", "electron_barrier_eV": 1.67, "hole_barrier_eV": 3.63, "interface_energy_J_per_m2": -2.61, "k_mesh": [6, 4, 1], "largest_force_eV_per_angstrom": 0.304, "relaxation_settled": true, "thickest_mixed_layer_angstrom": 0.0, "contact_atoms": 48, "contact_atoms_over_3.6_angstrom_from_the_semiconductors": 48, "structure_from_the_learned_potential": {"lattice_angstrom": [[5.035, 0.0, 0.0], [0.0, 10.071, 0.0], [-0.239, -3.684, 35.221]], "species": ["Ge", "Ge", "Ge", "Ge", "Ge", "Ge", "Ni", "Ni", "Ni", "Ni", "Ni", "Ni", "Ge", "Ge", "Ge", "F", "F", "F", "F", "F", "F", "F", "F", "C", "C", "C", "C", "C", "C", "C", "C", "C", "C", "C", "C", "C", "C", "C", "C", "C", "C", "C", "C", "C", "C", "C", "C", "C", "C", "C", "C", "C", "C", "C", "C", "C", "C", "C", "C", "C", "C", "C", "C", "C", "C", "C", "C", "C", "C", "C", "C", "C", "C", "C", "C", "C", "C", "C", "C", "C", "C", "C", "C", "C", "C", "C", "C", "C", "C", "C", "C", "C", "C", "C", "C", "C", "C", "C", "C", "C", "C", "C", "C", "C", "C", "C", "C", "C", "C", "C", "C", "C", "C", "C", "C", "C", "C", "C", "C", "C", "C", "C", "C", "C", "C", "C", "C", "C", "C", "C", "C", "C", "C", "C", "C", "C", "C", "C", "C", "C", "C", "C", "C", "C", "C", "C", "C", "C", "C", "C", "C", "C", "C", "C", "C", "C", "C", "C", "C", "C", "C", "C", "C", "C", "C", "C", "C", "C", "C", "C", "C", "C", "C", "C", "C", "F", "F", "F", "F", "F", "F", "F", "F", "Ge", "Ge", "Ge", "Ni", "Ni", "Ni", "Ni", "Ni", "Ni", "Ge", "Ge", "Ge", "Ge", "Ge", "Ge", "Ni", "Ni", "Ni", "Ni", "Ni", "Ni", "Ge", "Ge", "Ge", "Ge", "Ge", "Ge", "Ni", "Ni", "Ni", "Ni", "Ni", "Ni"], "cartesian_positions_angstrom": [[0.407, 1.279, -14.966], [0.426, 8.003, -14.952], [0.426, 4.624, -14.947], [3.34, 6.312, -13.969], [3.334, 2.961, -13.996], [3.324, 9.669, -13.995], [1.9, 7.978, -13.139], [1.899, 4.639, -13.135], [1.897, 1.289, -13.167], [4.425, 1.274, -12.775], [4.429, 8.005, -12.765], [4.427, 4.626, -12.759], [0.813, 9.676, -12.01], [0.797, 2.952, -11.997], [0.784, 6.313, -11.978], [3.776, 7.543, -9.203], [3.789, 0.013, -9.206], [3.786, 2.504, -9.207], [3.772, 5.052, -9.208], [1.264, 5.048, -9.204], [1.274, 2.498, -9.202], [1.258, 7.544, -9.202], [1.277, 0.022, -9.191], [3.778, 8.002, -7.925], [3.779, 9.621, -7.931], [3.78, 4.587, -7.932], [3.778, 2.968, -7.932], [1.263, 4.586, -7.924], [1.26, 2.967, -7.92], [1.264, 9.617, -7.914], [1.263, 8.003, -7.923], [2.523, 4.954, -7.128], [2.521, 2.597, -7.131], [5.037, 4.957, -7.128], [5.036, 9.99, -7.13], [-0.001, 2.598, -7.13], [5.038, 7.633, -7.13], [2.519, 7.631, -7.128], [2.524, 9.989, -7.126], [-0.0, 1.26, -6.316], [-0.001, 6.296, -6.314], [2.514, 1.257, -6.314], [2.516, 6.293, -6.311], [2.522, 3.774, -6.147], [5.04, 3.778, -6.148], [2.525, 8.809, -6.146], [5.042, 8.812, -6.148], [1.257, 1.26, -5.384], [3.776, 6.295, -5.384], [3.776, 1.26, -5.388], [1.256, 6.293, -5.385], [1.262, 3.775, -5.292], [3.782, 3.774, -5.293], [1.266, 8.81, -5.291], [3.783, 8.813, -5.292], [3.776, 2.508, -4.449], [1.26, 2.508, -4.447], [3.776, 7.545, -4.448], [3.778, 0.009, -4.45], [3.777, 5.042, -4.45], [1.259, 7.542, -4.449], [1.258, 5.043, -4.45], [1.258, 0.007, -4.451], [2.518, 7.553, -3.561], [2.518, 0.0, -3.561], [2.518, 2.518, -3.561], [2.518, 5.036, -3.561], [0.0, 7.553, -3.561], [0.0, 0.0, -3.561], [0.0, 2.518, -3.561], [5.036, 5.036, -3.561], [2.518, 8.812, -2.67], [2.518, 1.259, -2.67], [2.518, 3.777, -2.67], [2.518, 6.294, -2.67], [0.0, 8.812, -2.67], [0.0, 1.259, -2.67], [5.036, 3.777, -2.67], [5.036, 6.294, -2.67], [3.777, 6.294, -1.78], [3.777, 8.812, -1.78], [3.777, 1.259, -1.78], [3.777, 3.777, -1.78], [1.259, 6.294, -1.78], [1.259, 8.812, -1.78], [1.259, 1.259, -1.78], [1.259, 3.777, -1.78], [3.777, 7.553, -0.89], [3.777, 10.071, -0.89], [3.777, 2.518, -0.89], [3.777, 5.036, -0.89], [1.259, 7.553, -0.89], [1.259, 10.071, -0.89], [1.259, 2.518, -0.89], [1.259, 5.036, -0.89], [0.0, 5.036, 0.0], [0.0, 7.553, 0.0], [0.0, 0.0, 0.0], [0.0, 2.518, 0.0], [2.518, 5.036, 0.0], [2.518, 7.553, 0.0], [2.518, 0.0, 0.0], [2.518, 2.518, 0.0], [0.0, 6.294, 0.89], [0.0, 8.812, 0.89], [0.0, 1.259, 0.89], [5.036, 3.777, 0.89], [2.518, 6.294, 0.89], [2.518, 8.812, 0.89], [2.518, 1.259, 0.89], [2.518, 3.777, 0.89], [1.259, 3.777, 1.78], [1.259, 6.294, 1.78], [1.259, 8.812, 1.78], [1.259, 1.259, 1.78], [3.777, 3.777, 1.78], [3.777, 6.294, 1.78], [3.777, 8.812, 1.78], [3.777, 1.259, 1.78], [1.259, 5.036, 2.67], [1.259, 7.553, 2.67], [1.259, 0.0, 2.67], [1.259, 2.518, 2.67], [3.777, 5.036, 2.67], [3.777, 7.553, 2.67], [3.777, 0.0, 2.67], [3.777, 2.518, 2.67], [2.518, 2.518, 3.561], [2.518, 5.036, 3.561], [2.518, 7.553, 3.561], [2.518, 0.0, 3.561], [5.036, 2.518, 3.561], [5.036, 5.036, 3.561], [5.036, 7.553, 3.561], [0.0, 0.0, 3.561], [2.526, 8.813, 4.451], [2.527, 1.258, 4.45], [2.526, 6.294, 4.447], [5.022, 3.776, 4.449], [5.024, 6.296, 4.448], [2.526, 3.776, 4.45], [5.028, 8.811, 4.448], [5.025, 1.258, 4.449], [1.257, 8.812, 5.293], [1.258, 1.259, 5.292], [1.256, 3.775, 5.288], [1.257, 6.293, 5.287], [3.776, 3.774, 5.389], [3.774, 6.291, 5.386], [3.777, 1.26, 5.387], [3.778, 8.812, 5.388], [1.258, 0.002, 6.15], [1.257, 7.551, 6.145], [1.253, 2.52, 6.148], [1.254, 5.034, 6.144], [3.781, 0.002, 6.318], [3.772, 7.55, 6.315], [3.773, 5.033, 6.317], [3.774, 2.516, 6.32], [2.432, 7.553, 7.128], [2.438, 10.07, 7.13], [2.433, 2.517, 7.128], [0.083, 10.069, 7.136], [2.433, 5.029, 7.125], [0.079, 2.519, 7.133], [0.078, 5.035, 7.132], [0.078, 7.545, 7.129], [2.068, 1.258, 7.922], [2.066, 8.81, 7.923], [2.063, 6.288, 7.919], [0.453, 1.259, 7.93], [0.451, 3.778, 7.938], [2.066, 3.775, 7.928], [0.448, 6.29, 7.934], [0.451, 8.804, 7.928], [2.536, 6.286, 9.197], [2.538, 8.816, 9.197], [5.045, 1.255, 9.216], [2.556, 1.272, 9.188], [2.528, 3.759, 9.21], [0.01, 3.787, 9.224], [5.034, 8.806, 9.206], [-0.007, 6.297, 9.209], [2.892, 7.664, 11.94], [2.61, 4.302, 12.08], [2.65, 0.96, 12.093], [4.117, 5.898, 12.785], [4.124, 9.411, 12.784], [4.118, 2.654, 12.853], [1.619, 9.211, 13.127], [1.616, 6.129, 13.122], [1.623, 2.623, 13.295], [5.257, 0.921, 14.021], [0.241, 4.347, 14.032], [5.131, 7.662, 13.999], [3.063, 5.974, 14.963], [3.066, 9.357, 14.965], [3.145, 2.634, 15.04], [1.659, 0.984, 15.885], [1.662, 4.28, 15.9], [1.64, 7.666, 15.819], [4.188, 0.913, 16.272], [4.19, 4.352, 16.276], [4.171, 7.666, 16.235], [0.553, 2.629, 17.2], [0.596, 6.004, 17.171], [0.598, 9.332, 17.166], [2.688, 0.959, 18.087], [2.692, 4.303, 18.095], [2.69, 7.666, 18.052], [4.124, 2.627, 19.027], [4.127, 5.985, 18.982], [4.128, 9.35, 18.978], [1.619, 2.629, 19.408], [1.62, 6.003, 19.38], [1.622, 9.332, 19.381]]}, "structure_relaxed_in_r2scan": {"lattice_angstrom": [[5.035, 0.0, 0.0], [0.0, 10.071, 0.0], [-0.121, -3.674, 36.186]], "species": ["Ge", "Ge", "Ge", "Ge", "Ge", "Ge", "Ni", "Ni", "Ni", "Ni", "Ni", "Ni", "Ge", "Ge", "Ge", "F", "F", "F", "F", "F", "F", "F", "F", "C", "C", "C", "C", "C", "C", "C", "C", "C", "C", "C", "C", "C", "C", "C", "C", "C", "C", "C", "C", "C", "C", "C", "C", "C", "C", "C", "C", "C", "C", "C", "C", "C", "C", "C", "C", "C", "C", "C", "C", "C", "C", "C", "C", "C", "C", "C", "C", "C", "C", "C", "C", "C", "C", "C", "C", "C", "C", "C", "C", "C", "C", "C", "C", "C", "C", "C", "C", "C", "C", "C", "C", "C", "C", "C", "C", "C", "C", "C", "C", "C", "C", "C", "C", "C", "C", "C", "C", "C", "C", "C", "C", "C", "C", "C", "C", "C", "C", "C", "C", "C", "C", "C", "C", "C", "C", "C", "C", "C", "C", "C", "C", "C", "C", "C", "C", "C", "C", "C", "C", "C", "C", "C", "C", "C", "C", "C", "C", "C", "C", "C", "C", "C", "C", "C", "C", "C", "C", "C", "C", "C", "C", "C", "C", "C", "C", "C", "C", "C", "C", "C", "C", "F", "F", "F", "F", "F", "F", "F", "F", "Ge", "Ge", "Ge", "Ni", "Ni", "Ni", "Ni", "Ni", "Ni", "Ge", "Ge", "Ge", "Ge", "Ge", "Ge", "Ni", "Ni", "Ni", "Ni", "Ni", "Ni", "Ge", "Ge", "Ge", "Ge", "Ge", "Ge", "Ni", "Ni", "Ni", "Ni", "Ni", "Ni"], "cartesian_positions_angstrom": [[0.299, 1.27, -15.512], [0.268, 7.98, -15.626], [0.268, 4.633, -15.626], [3.345, 6.308, -14.925], [3.215, 3.075, -14.353], [3.216, 9.536, -14.359], [1.775, 7.647, -13.859], [1.775, 4.968, -13.86], [1.799, 1.268, -13.758], [4.373, 1.266, -13.382], [4.367, 7.66, -13.401], [4.367, 4.955, -13.402], [0.703, 9.48, -12.768], [0.7, 3.13, -12.777], [0.855, 6.307, -12.118], [3.78, 7.543, -9.204], [3.77, -0.006, -9.213], [3.772, 2.516, -9.199], [3.78, 5.042, -9.21], [1.274, 5.045, -9.201], [1.251, 2.514, -9.216], [1.259, 7.558, -9.203], [1.251, 0.006, -9.198], [3.777, 7.999, -7.938], [3.778, 9.62, -7.937], [3.772, 4.59, -7.94], [3.777, 2.969, -7.934], [1.256, 4.586, -7.937], [1.258, 2.964, -7.94], [1.259, 9.624, -7.93], [1.26, 8.004, -7.93], [2.514, 4.956, -7.131], [2.516, 2.594, -7.134], [5.033, 4.958, -7.133], [5.034, 9.992, -7.128], [0.0, 2.599, -7.13], [5.036, 7.632, -7.131], [2.518, 7.633, -7.128], [2.521, 9.995, -7.132], [-0.003, 1.261, -6.318], [-0.0, 6.294, -6.316], [2.518, 1.26, -6.316], [2.516, 6.293, -6.316], [2.517, 3.774, -6.147], [5.035, 3.78, -6.146], [2.518, 8.816, -6.146], [5.035, 8.811, -6.144], [1.257, 1.26, -5.392], [3.775, 6.294, -5.39], [3.776, 1.26, -5.389], [1.258, 6.294, -5.388], [1.259, 3.777, -5.293], [3.776, 3.776, -5.295], [1.26, 8.814, -5.294], [3.775, 8.814, -5.292], [3.776, 2.51, -4.449], [1.259, 2.508, -4.45], [3.777, 7.544, -4.45], [3.776, 0.011, -4.45], [3.777, 5.044, -4.45], [1.259, 7.546, -4.451], [1.259, 5.045, -4.449], [1.259, 0.01, -4.45], [2.518, 7.553, -3.561], [2.518, 0.0, -3.561], [2.518, 2.518, -3.561], [2.518, 5.036, -3.561], [0.0, 7.553, -3.561], [0.0, 0.0, -3.561], [0.0, 2.518, -3.561], [5.036, 5.036, -3.561], [2.518, 8.812, -2.67], [2.518, 1.259, -2.67], [2.518, 3.777, -2.67], [2.518, 6.294, -2.67], [0.0, 8.812, -2.67], [0.0, 1.259, -2.67], [5.036, 3.777, -2.67], [5.036, 6.294, -2.67], [3.777, 6.294, -1.78], [3.777, 8.812, -1.78], [3.777, 1.259, -1.78], [3.777, 3.777, -1.78], [1.259, 6.294, -1.78], [1.259, 8.812, -1.78], [1.259, 1.259, -1.78], [1.259, 3.777, -1.78], [3.777, 7.553, -0.89], [3.777, 10.071, -0.89], [3.777, 2.518, -0.89], [3.777, 5.036, -0.89], [1.259, 7.553, -0.89], [1.259, 10.071, -0.89], [1.259, 2.518, -0.89], [1.259, 5.036, -0.89], [0.0, 5.036, 0.0], [0.0, 7.553, 0.0], [0.0, 0.0, 0.0], [0.0, 2.518, 0.0], [2.518, 5.036, 0.0], [2.518, 7.553, 0.0], [2.518, 0.0, 0.0], [2.518, 2.518, 0.0], [0.0, 6.294, 0.89], [0.0, 8.812, 0.89], [0.0, 1.259, 0.89], [5.036, 3.777, 0.89], [2.518, 6.294, 0.89], [2.518, 8.812, 0.89], [2.518, 1.259, 0.89], [2.518, 3.777, 0.89], [1.259, 3.777, 1.78], [1.259, 6.294, 1.78], [1.259, 8.812, 1.78], [1.259, 1.259, 1.78], [3.777, 3.777, 1.78], [3.777, 6.294, 1.78], [3.777, 8.812, 1.78], [3.777, 1.259, 1.78], [1.259, 5.036, 2.67], [1.259, 7.553, 2.67], [1.259, 0.0, 2.67], [1.259, 2.518, 2.67], [3.777, 5.036, 2.67], [3.777, 7.553, 2.67], [3.777, 0.0, 2.67], [3.777, 2.518, 2.67], [2.518, 2.518, 3.561], [2.518, 5.036, 3.561], [2.518, 7.553, 3.561], [2.518, 0.0, 3.561], [5.036, 2.518, 3.561], [5.036, 5.036, 3.561], [5.036, 7.553, 3.561], [0.0, 0.0, 3.561], [2.526, 8.812, 4.448], [2.525, 1.259, 4.451], [2.527, 6.294, 4.448], [5.028, 3.777, 4.447], [5.025, 6.294, 4.447], [2.525, 3.776, 4.452], [5.024, 8.811, 4.449], [5.027, 1.259, 4.449], [1.258, 8.811, 5.292], [1.257, 1.26, 5.296], [1.256, 3.776, 5.295], [1.258, 6.294, 5.29], [3.78, 3.777, 5.388], [3.776, 6.295, 5.387], [3.778, 1.258, 5.39], [3.774, 8.811, 5.389], [1.256, -0.0, 6.143], [1.257, 7.552, 6.144], [1.26, 2.519, 6.148], [1.257, 5.036, 6.146], [3.771, -0.002, 6.317], [3.776, 7.552, 6.314], [3.777, 5.037, 6.313], [3.778, 2.519, 6.317], [2.44, 7.558, 7.126], [2.433, 10.071, 7.127], [2.441, 2.51, 7.132], [0.076, 10.072, 7.127], [2.44, 5.038, 7.126], [0.08, 2.512, 7.133], [0.076, 5.037, 7.132], [0.077, 7.556, 7.13], [2.072, 1.256, 7.941], [2.072, 8.814, 7.933], [2.072, 6.297, 7.929], [0.451, 1.253, 7.939], [0.451, 3.776, 7.931], [2.072, 3.776, 7.928], [0.448, 6.297, 7.937], [0.45, 8.814, 7.936], [2.533, 6.301, 9.199], [2.534, 8.808, 9.2], [5.039, 1.256, 9.209], [2.526, 1.258, 9.21], [2.532, 3.778, 9.195], [-0.004, 3.786, 9.199], [5.041, 8.816, 9.21], [-0.003, 6.295, 9.207], [2.576, 7.663, 12.039], [2.768, 4.473, 12.58], [2.766, 0.784, 12.58], [4.132, 6.293, 13.233], [4.131, 9.036, 13.234], [4.127, 2.628, 13.203], [1.69, 9.071, 13.719], [1.689, 6.257, 13.717], [1.661, 2.628, 13.58], [5.265, 0.84, 14.203], [0.229, 4.418, 14.201], [5.176, 7.665, 14.719], [3.209, 5.994, 15.46], [3.21, 9.338, 15.461], [3.16, 2.631, 15.335], [1.668, 0.923, 16.116], [1.668, 4.339, 16.115], [1.729, 7.667, 16.339], [4.21, 1.016, 16.689], [4.21, 4.248, 16.689], [4.216, 7.666, 16.892], [0.733, 2.632, 17.424], [0.656, 5.935, 17.572], [0.655, 9.398, 17.573], [2.692, 0.899, 18.434], [2.692, 4.365, 18.434], [2.623, 7.668, 18.581], [4.17, 2.632, 19.112], [4.175, 6.044, 19.322], [4.175, 9.292, 19.324], [1.616, 2.632, 19.663], [1.68, 5.964, 19.888], [1.68, 9.371, 19.89]]}}], "run_times": ["structure search with the learned potential PET-MAD (216 atoms): 1,533 s on 16 vCPUs (AMD EPYC).", "r²SCAN relaxation in our DFT code (216 atoms): 1,222 s on 16 vCPUs (Intel Xeon).", "r²SCAN single point in our DFT code (216 atoms): 2,278 s on 16 vCPUs (Intel Xeon)."]}